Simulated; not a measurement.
{"formula": "NaPaGeO5", "space_group": "C2/c", "property": "orbital make-up of the electronic states", "method": {"name": "r²SCAN, with Löwdin's projections of the states", "program": "our DFT code", "known_error": "In our tests on 61 crystals, our DFT code and VASP agreed within 0.05 eV on a centre and 1 point on a share nine times in ten, but another choice of orbitals often changes a share by 10 to 60% of itself, and typically moves a centre by 0.1 eV, or by 0.3 for an early metal's d and 0.7 for a metal's p."}, "notes": ["Our DFT code projects the states on free atoms' orbitals, made orthogonal by Löwdin's method, and our own script averages over energy, so counts and shares are approximate.", "A shell's centre is the mean energy of the middle 80% of its filled states, over all its element's atoms, and its marks are the means around their 10% and 90% points. Its count includes its share of the bonds, so a formally empty shell has one too.", "What a shell has below the lowest energy that is counted, as in the 2s bands of N, O and F, is left out, so its count can be short.", "Energies are from the valence-band top, and states are counted down to −12 eV, or −17 for Ge 4s. A shell may have gaps between its marks, so its centre is a mean and needn't be a level. Weight in a distant band can pull a mark far out, and the centre too.", "In reality the 5f states of Pa are much changed by spin–orbit coupling and by correlation, which are left out, so their figures are only a rough guide.", "The shares of the highest filled and the lowest empty state are means over any states that are degenerate with them. Those within 0.3 eV can differ, since a flatter band nearby can outweigh that state.", "The rest of the states lies in shells that aren't named, such as most elements' outer s, or in no orbital, as between the atoms. Most metals' empty p shells aren't projected on, so their neighbours' counts and shares take in part of that weight.", "The d shell of Pa is wide enough to take in part of the neighbours' states, so its weight in the filled states can be too high.", "The remaining notes are on the crystal's structure and ground state.", "Few compounds of Pa have been made, so a missing competing phase is likelier than usual.", "Where empty 5f levels set the gap, that in r²SCAN can be far narrower than a hybrid functional's, and we haven't tested it against measurement.", "With spin–orbit coupling a gap in r²SCAN is usually too narrow, so it needn't be nearer the real one than the gap without."], "values": {"filled_shells": {"Pa 6d": {"electrons_per_atom": 1.6, "centre_eV": -2.87, "lower_mark_eV": -4.7, "upper_mark_eV": -1.5}, "Pa 5f": {"electrons_per_atom": 1.5, "centre_eV": -1.64, "lower_mark_eV": -3.3, "upper_mark_eV": -0.6}, "Ge 4s": {"electrons_per_atom": 0.6, "centre_eV": -6.83, "lower_mark_eV": -12.8, "upper_mark_eV": -5.7}, "Ge 4p": {"electrons_per_atom": 0.9, "centre_eV": -3.63, "lower_mark_eV": -4.3, "upper_mark_eV": -2.1}, "O 2p": {"electrons_per_atom": 4.8, "centre_eV": -1.9, "lower_mark_eV": -4.3, "upper_mark_eV": -0.5}}, "shares_within_0.3_eV_of_the_valence_band_top_percent": {"O 2p": 86, "Pa 5f": 6, "Pa 6d": 1, "the rest": 7}, "shares_within_0.3_eV_of_the_conduction_band_bottom_percent": {"Pa 5f": 99}, "shares_of_the_highest_filled_state_percent": {"O 2p": 78, "Pa 5f": 12, "the rest": 10}, "shares_of_the_lowest_empty_state_percent": {"Pa 5f": 99}}, "structure": {"cell": {"a": 7.179, "b": 9.323, "c": 7.928, "beta": 114.03}, "sites": [["Na", "4e", 0, 0.3342, 0.25], ["Pa", "4a", 0, 0, 0], ["Ge", "4e", 0, 0.6778, 0.25], ["O", "4e", 0, 0.0832, 0.25], ["O", "8f", 0.1041, 0.2115, 0.631], ["O", "8f", 0.1806, 0.4382, 0.9057]], "relaxed_in": "r²SCAN", "starting_structure": "a calculated one from the Alexandria database"}, "ground_state": {"method": "r²SCAN", "program": "our DFT code", "energy_above_hull_meV_per_atom": 39, "magnetic_order": "none"}, "run_times": {"this_property": ["Our DFT code, r²SCAN single point with density of states (16 atoms, 100 k-points, 968-point k-mesh for the density of states): 19 s on 16 vCPUs (AMD EPYC)."]}}